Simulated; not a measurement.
{"formula": "SrMn4O8", "space_group": "C2/m", "property": "electronic permittivity and Born charges", "method": {"name": "HSE06 perturbation theory, with the ions held, on the structure from r²SCAN+U (U = 1.7 eV on Mn), in its magnetic order", "program": "dft", "known_error": "In our tests of HSE06 on 15 magnetic insulators, beside four in which it gave no value or didn't finish, the electronic permittivity was typically 6% from the measured one, and no crystal's mean error was much over 10%, except in two compounds of Eu, whose values were 20 and 51% too high."}, "notes": ["The indices and the reflectance, at normal incidence, hold well below the gap and above the vibrations, and the polarisability is by Clausius and Mossotti's relation. A single permittivity is a mean over directions, and the single index and the reflectance follow from the mean electronic permittivity. The principal indices are listed lowest first, and the birefringence is their spread.", "Tensors have x along a and y in the plane of a and b, and a Born tensor is that of the atom at its site's listed position, with a row for each direction of the field. An element's sites are numbered in the structure's order.", "The structure's stability wasn't tested in HSE06.", "The remaining notes are on the crystal's structure and ground state.", "In our tests on oxides, the gap in r²SCAN with a U missed measured ones by 0.5 eV on average, and was about as often too wide as too narrow.", "r²SCAN+U can choose the wrong magnetic order, or give one to a crystal that really has none."], "caution": "Some of these results are doubtful; see the notes after them.", "values": {"electronic_permittivity": 4.21, "refractive_index": 2.05, "principal_refractive_indices": [1.631, 2.141, 2.323], "birefringence": 0.691, "reflectance_below_the_gap": 0.119, "electronic_polarisability_Å3_per_formula_unit": 22.4, "electronic_permittivity_tensor": [[4.58, 0, -0.07], [0, 5.39, 0], [-0.07, 0, 2.66]], "born_charges_e": [{"site": "Sr", "mean": 2.63, "tensor": [[1.71, 0, -0.16], [0, 2.03, 0], [0.2, 0, 4.15]]}, {"site": "Mn1", "mean": 3.18, "tensor": [[4.18, 0, -0.71], [0, 4.39, 0], [-0.17, 0, 0.96]]}, {"site": "Mn2", "mean": 3.85, "tensor": [[4.09, 0, 0.7], [0, 6.04, 0], [-0.04, 0, 1.43]]}, {"site": "O1", "mean": -2.12, "tensor": [[-2.93, 0, 0], [0, -2.33, 0], [0.1, 0, -1.1]]}, {"site": "O2", "mean": -1.95, "tensor": [[-2.95, 0, -0.06], [0, -2.2, 0], [-0.1, 0, -0.7]]}, {"site": "O3", "mean": -2.14, "tensor": [[-1.62, 0.05, 0.07], [0.02, -3.45, -0.16], [0.06, -0.24, -1.34]]}]}, "structure": {"cell": {"a": 10.613, "b": 5.684, "c": 7.637, "beta": 128.12}, "sites": [["Sr", "2a", 0, 0, 0], ["Mn", "4h", 0, 0.2515, 0.5], ["Mn", "4i", 0.2589, 0, 0.5158], ["O", "4i", 0.0269, 0, 0.3559], ["O", "4i", 0.4806, 0, 0.6529], ["O", "8j", 0.2309, 0.2414, 0.3192]], "relaxed_in": "r²SCAN+U (U = 1.7 eV on Mn)", "starting_structure": "a calculated one from the Alexandria database"}, "ground_state": {"method": "r²SCAN+U", "program": "dft", "energy_above_hull_meV_per_atom": 28, "magnetic_order": "ferromagnetic", "kind_of_order_is_decided_in_this_method": false}, "notes_on_the_results": {"notes": ["Where the gap without exact exchange is narrow or closed, as it is here, HSE06's electronic permittivity can be far off.", "The remaining notes are on the crystal's structure and ground state.", "The magnetic order is undecided, since the lowest states are too close to rank with confidence.", "The gap depends on the order: in r²SCAN+U and on the same k-points, another state, with opposed spins and no net moment, has a gap that is 0.09 eV wider."]}, "run_times": {"this_property": ["HSE06 single point (13 atoms, 3×3×3 k-mesh, spin-polarised): 71 s on 16 vCPUs (Intel Xeon).", "HSE06 DFPT permittivity and Born charges with their ground state (13 atoms, 3×3×3 k-mesh, further k-points of its own for the field's response, spin-polarised): 4.9 min on 16 vCPUs (Intel Xeon).", "Together these used 97 vCPU-minutes."]}}